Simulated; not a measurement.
{"formula": "Ca2FeTaO6", "space_group": "P2_1/c", "property": "electric field gradients and quadrupole couplings", "method": {"name": "r²SCAN+U (U = 2.5 eV on Fe)", "program": "dft", "known_error": "In our tests on 74 crystals, none a known magnet or with a U, 83 quadrupole couplings lay typically 10% from the measured ones, but small ones can be far off, and in four salts with nearly degenerate d orbitals Fe's Mössbauer splittings were mostly 1.6 to 3 times too large."}, "notes": ["The gradients are for atoms at rest. Vzz is the tensor's principal value of largest size. A coupling is the size of eQVzz/h, for the isotope's tabulated quadrupole moment Q (Stone, IAEA, INDC(NDS)-0833, 2021). A site's number counts its element's sites in the structure's order.", "Spin–orbit coupling is left out, which can move the gradients at and beside Ta. In our tests it moved some heavy elements' by next to nothing, and Bi's in Bi₂Se₃ by over half.", "The gradients are those of the magnetic state, whose order, uneven filling of the orbitals or slight distortion can give a site a gradient or an asymmetry that the structure's symmetry forbids. Where it makes a site's atoms differ, the largest is given. An NQR line leaves out the hyperfine field of that order, which would split it.", "The remaining notes are on the crystal's structure and ground state.", "In our tests on oxides, the gap in r²SCAN with a U missed measured ones by 0.5 eV on average, and was about as often too wide as too narrow.", "r²SCAN+U can choose the wrong magnetic order, or give one to a crystal that really has none."], "caution": "Some of these results are doubtful; see the notes after them.", "structure": {"cell": {"a": 5.428, "b": 5.566, "c": 9.441, "beta": 124.91}, "sites": [["Ca", "4e", 0.2371, 0.0486, 0.7486], ["Fe", "2a", 0, 0, 0], ["Ta", "2d", 0.5, 0, 0.5], ["O", "4e", 0.1612, 0.2026, 0.4546], ["O", "4e", 0.2511, 0.7089, 0.4518], ["O", "4e", 0.3417, 0.0272, 0.2523]], "relaxed_in": "r²SCAN+U (U = 2.5 eV on Fe)", "starting_structure": "a guess, made by putting other elements into another crystal's structure, and relaxing or resizing it with learned potentials"}, "values": {"sites": {"Ca": {"Vzz_1e21_V_per_m2": -2.2, "asymmetry": 0.16, "isotope": "43Ca", "quadrupole_coupling_size_MHz": 2.17, "highest_NQR_line_MHz": 0.463}, "Fe": {"Vzz_1e21_V_per_m2": -0.75, "asymmetry": 0.39}, "Ta": {"Vzz_1e21_V_per_m2": -3.56, "asymmetry": 0.85, "isotope": "181Ta", "quadrupole_coupling_size_MHz": 273, "highest_NQR_line_MHz": 54.0}, "O1": {"Vzz_1e21_V_per_m2": 2.53, "asymmetry": 0.75, "Vzz_axis": "towards a neighbouring Fe", "isotope": "17O", "quadrupole_coupling_size_MHz": 1.57, "highest_NQR_line_MHz": 0.431}, "O2": {"Vzz_1e21_V_per_m2": 2.61, "asymmetry": 0.68, "Vzz_axis": "towards a neighbouring Fe", "isotope": "17O", "quadrupole_coupling_size_MHz": 1.61, "highest_NQR_line_MHz": 0.45}, "O3": {"Vzz_1e21_V_per_m2": 2.77, "asymmetry": 0.25, "Vzz_axis": "towards a neighbouring Fe", "isotope": "17O", "quadrupole_coupling_size_MHz": 1.72, "highest_NQR_line_MHz": 0.509}}}, "ground_state": {"method": "r²SCAN+U", "program": "dft", "energy_above_hull_meV_per_atom": 0, "magnetic_order": "antiferromagnetic"}, "notes_on_the_results": {"notes": ["By Löwdin's projections, O1's p orbital along the axis of Vzz holds 1.66 electrons, and the two across it 1.71 each on average; O2's p orbital along the axis of Vzz holds 1.66 electrons, and the two across it 1.71 each on average; O3's p orbital along the axis of Vzz holds 1.66 electrons, and the two across it 1.71 each on average. These counts move charge from anions to cations, so they compare only between sites with like neighbours, and to about 0.03 electron. In our tests an imbalance of under 0.2 electron followed the gradient poorly.", "Where the asymmetry is near 1, Vzz's sign and axis say little.", "The remaining notes are on the crystal's structure and ground state.", "Learned potentials relaxed some other structures of this formula and put them higher, and DFT didn't calculate them, so one may still be lower."]}, "run_times": {"this_property": ["r²SCAN+U single point with electric field gradients (40 atoms, 96 k-points, spin-polarised): 35 s on 16 vCPUs (AMD EPYC).", "r²SCAN+U single point (40 atoms, 96 k-points, spin-polarised): 58 s on 16 vCPUs (AMD EPYC).", "Together these used 25 vCPU-minutes."]}}